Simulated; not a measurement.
{"material": "amorphous Zr₂₃Si₂₁Te₅₆ oxide", "family": "optical oxide films and glasses", "design": {"base": "Te", "second": "Si", "second_percent": 21, "third": "Zr", "third_percent": 23, "fourth": null, "fourth_percent": 0}, "nominal_atomic_percent": {"O": 66.67, "Si": 7.0, "Te": 18.67, "Zr": 7.67}, "method": "One cell of this glass, which learned potentials quenched from the melt and DFT then relaxed. One cell's values scatter about the glass's. Springs kept the hot anions from pairing. So fast a quench leaves more disorder than a real glass has, and the composition may really crystallise or unmix. VASP then calculated the cells in r²SCAN+rVV10 at one k-point, without spin. A cell counts as relaxed if no force is over 0.15 eV/Å. A learned potential proposes how the ions follow a strain or a field, and directions in which it slides are pinned. That can leave one cell's modulus a fifth too high. The moduli are Voigt's averages, an upper bound. Neighbours are counted within 1.32 times the cation's usual distance to its three nearest anions, and their means are over the cations. The mean bond length averages each kind of bond's median. The formation energy is from the elements' crystals and molecules, whose runs had their own cutoff and k-meshes, with no correction. The electrons' responses are plain r²SCAN's. The spectrum is of independent electrons on a finer mesh, with the empty bands raised by HSE06's shift. Tauc's line is fitted where α is 30,000 to 200,000 per cm, and no gap is given where it ends well below the cells' lowest transitions. The index is at 633 nm, from ε∞ in a finite field, with that spectrum's dispersion.", "check_against_measurements": {"summary": "Against measurements on dense films and bulk glasses of oxides and oxynitrides, this method's mean error, and its root-mean-square error in a change, were: density 1% low and 5% (45 cases); Young's modulus 18% low and 21% (29 cases); index 1% high and 3% (34 cases); dielectric constant κ 3% low and 37% (76 cases); Tauc gap 13% low and 23% (31 cases, and 1 with no value). Over amorphous materials of all sorts, they were 1% high and 2% for 50 bond lengths, and 1% high and 13% for 53 coordination numbers. No formation energy or thermal conductivity was compared.", "properties": {"density": {"bar": "met", "least_change_taken_as_resolved": "12%"}, "Young's modulus": {"bar": "missed, with an error in a change of 21% (23% among films), against a bar of 11% and 64% for predicting no change", "least_change_taken_as_resolved": "26%"}, "refractive index": {"bar": "missed, with an error in a change of 4.1% among films, against a bar of 3.5% and 19% for predicting no change", "least_change_taken_as_resolved": "7%"}, "dielectric constant κ": {"bar": "missed, with an error in a change of 37% (45% among films), against a bar of 15% and 90% for predicting no change", "least_change_taken_as_resolved": "57%"}, "Tauc gap": {"bar": "missed, with an error in a change of 23%, against a bar of 9% and 39% for predicting no change", "least_change_taken_as_resolved": "26%"}, "mean bond length": {"bar": "missed, with an error in a change of 2.7% among films, against a bar of 2% and 22% for predicting no change", "least_change_taken_as_resolved": "4%"}, "mean coordination number": {"bar": "missed, with an error in a change of 13% (15% among films), against a bar of 10% and 69% for predicting no change", "least_change_taken_as_resolved": "17%"}}}, "atoms_in_the_cell": {"O": 68, "Si": 7, "Te": 19, "Zr": 8}, "density_g_per_cm3": 4.627, "youngs_modulus_gpa": 49.843, "mean_coordination": 4.559, "mean_bond_length_angstrom": 1.941, "formation_energy_ev_per_atom": -2.051, "bulk_modulus_gpa": 36.501, "shear_modulus_gpa": 19.586, "failures": [], "structure_from_the_learned_potential": {"cubic_cell_side_angstrom": 11.578, "positions_angstrom": {"O": [[1.416, 1.101, 0.4], [3.908, 1.994, 6.392], [4.208, 6.48, 8.879], [2.991, 2.645, 8.705], [1.448, 6.693, 8.619], [8.134, 11.028, 6.049], [8.166, 8.223, 6.158], [6.625, 7.207, 9.95], [10.029, 10.934, 8.39], [1.741, 7.157, 3.435], [4.543, 8.696, 0.123], [11.486, 5.364, 3.869], [0.446, 10.392, 0.672], [8.22, 1.091, 3.427], [8.648, 7.289, 2.585], [2.727, 8.848, 9.67], [1.16, 2.967, 2.173], [2.349, 3.949, 4.863], [11.455, 9.128, 9.668], [5.051, 8.885, 7.858], [3.361, 10.757, 6.934], [3.312, 9.169, 4.668], [3.575, 2.634, 1.142], [5.696, 10.4, 5.723], [6.078, 3.346, 7.148], [1.715, 8.245, 0.978], [0.815, 9.689, 3.095], [10.487, 7.018, 11.313], [3.026, 10.397, 1.81], [3.721, 5.524, 0.331], [5.874, 6.818, 1.807], [4.985, 3.803, 4.784], [10.376, 2.152, 8.269], [1.269, 6.997, 6.075], [1.054, 1.656, 5.014], [8.232, 4.13, 8.637], [10.346, 5.926, 7.765], [0.06, 4.013, 6.104], [5.621, 0.343, 8.062], [1.643, 3.519, 11.144], [10.609, 0.445, 10.726], [2.886, 4.844, 7.355], [5.216, 11.041, 3.442], [9.022, 5.788, 5.322], [7.307, 9.894, 2.454], [5.432, 11.254, 0.829], [6.336, 1.591, 5.154], [10.401, 4.381, 10.576], [9.103, 9.972, 4.064], [3.7, 5.079, 2.944], [8.33, 5.822, 11.41], [4.888, 3.568, 10.449], [6.697, 6.744, 4.52], [10.52, 0.548, 6.101], [1.39, 1.048, 7.37], [9.395, 11.115, 1.239], [6.939, 6.102, 7.051], [10.397, 5.093, 1.544], [10.808, 8.036, 5.03], [6.144, 10.056, 9.903], [10.107, 2.862, 3.658], [3.885, 6.163, 5.381], [0.87, 10.501, 5.735], [8.066, 8.8, 0.186], [0.859, 3.875, 8.609], [3.849, 0.174, 10.061], [8.835, 2.607, 6.065], [1.446, 5.712, 1.423]], "Si": [[1.953, 2.557, 0.828], [9.963, 5.505, 0.042], [5.328, 2.632, 5.863], [7.761, 6.664, 5.761], [3.712, 4.798, 4.556], [1.561, 9.686, 1.671], [0.582, 0.477, 6.037]], "Te": [[3.889, 10.922, 5.025], [11.534, 6.533, 2.356], [2.504, 4.269, 9.592], [7.227, 6.082, 2.769], [9.13, 1.089, 7.335], [8.304, 2.773, 4.252], [9.024, 9.29, 1.901], [3.038, 6.772, 7.166], [11.123, 0.48, 1.009], [3.083, 6.684, 1.965], [5.653, 0.176, 10.576], [6.511, 4.772, 8.357], [0.014, 11.037, 9.378], [8.448, 7.528, 10.414], [4.853, 9.645, 1.753], [1.275, 7.783, 10.171], [9.63, 9.477, 5.8], [6.372, 10.185, 7.609], [4.834, 4.019, 0.662]], "Zr": [[0.421, 3.341, 3.941], [1.306, 8.697, 4.789], [1.821, 3.146, 6.77], [10.356, 4.152, 8.629], [11.008, 6.003, 5.923], [4.805, 8.167, 9.776], [7.16, 11.154, 4.185], [3.531, 0.727, 8.092]]}}, "structure_relaxed_by_dft": {"cubic_cell_side_angstrom": 11.679, "positions_angstrom": {"O": [[1.506, 1.107, 0.54], [3.935, 2.052, 6.48], [4.279, 6.559, 8.917], [2.996, 2.68, 8.792], [1.467, 6.791, 8.631], [8.206, 11.069, 6.067], [8.188, 8.294, 6.112], [6.737, 7.365, 9.984], [10.475, 11.047, 8.426], [1.678, 7.242, 3.476], [4.615, 8.725, 0.104], [11.531, 5.401, 3.908], [0.577, 10.469, 0.635], [8.263, 1.097, 3.502], [8.648, 7.358, 2.559], [2.777, 8.856, 9.808], [1.055, 3.033, 2.22], [2.314, 3.996, 4.928], [11.672, 9.158, 9.778], [5.061, 9.039, 7.933], [3.392, 10.915, 6.938], [3.312, 9.271, 4.735], [3.53, 2.785, 1.293], [5.738, 10.511, 5.78], [6.128, 3.454, 7.116], [1.765, 8.265, 0.987], [0.856, 9.783, 3.081], [10.627, 7.124, 11.419], [3.123, 10.373, 1.839], [3.633, 5.663, 0.393], [5.92, 6.632, 1.807], [4.952, 3.806, 4.776], [10.445, 2.213, 8.344], [1.289, 7.096, 6.101], [1.06, 1.708, 5.106], [8.335, 4.226, 8.597], [10.47, 6.023, 7.825], [0.048, 4.09, 6.207], [5.642, 0.363, 8.119], [1.637, 3.504, 11.266], [10.871, 0.385, 10.808], [2.881, 4.908, 7.42], [5.292, 11.017, 3.484], [9.131, 5.863, 5.391], [7.435, 10.026, 2.431], [5.434, 11.307, 0.801], [6.347, 1.611, 5.196], [10.498, 4.496, 10.614], [9.193, 10.027, 4.082], [3.639, 5.132, 2.973], [8.438, 5.951, 11.435], [4.646, 3.679, 10.632], [6.78, 6.692, 4.499], [10.636, 0.582, 6.145], [1.396, 1.058, 7.452], [9.601, 11.134, 1.221], [6.989, 6.182, 7.062], [10.45, 5.166, 1.516], [10.895, 8.127, 5.074], [6.162, 10.192, 9.979], [10.154, 2.852, 3.88], [3.883, 6.177, 5.427], [0.897, 10.634, 5.74], [8.153, 8.88, 0.185], [0.87, 3.904, 8.71], [3.854, 0.16, 10.11], [8.806, 2.469, 6.225], [1.397, 5.765, 1.514]], "Si": [[1.931, 2.617, 0.921], [10.07, 5.616, 11.674], [5.338, 2.672, 5.885], [7.828, 6.714, 5.758], [3.686, 4.823, 4.582], [1.63, 9.723, 1.669], [0.602, 0.496, 6.102]], "Te": [[3.943, 11.01, 5.034], [11.562, 6.557, 2.396], [2.525, 4.26, 9.745], [7.345, 6.043, 2.766], [9.327, 1.018, 7.463], [8.338, 2.73, 4.416], [9.117, 9.347, 1.895], [3.063, 6.811, 7.208], [11.305, 0.419, 1.005], [3.014, 6.774, 2.045], [5.641, 0.175, 10.667], [6.612, 4.834, 8.34], [0.259, 11.049, 9.544], [8.538, 7.654, 10.483], [4.941, 9.664, 1.709], [1.335, 7.757, 10.244], [9.657, 9.537, 5.829], [6.384, 10.319, 7.661], [4.745, 4.173, 0.745]], "Zr": [[0.378, 3.365, 4.03], [1.289, 8.812, 4.822], [1.821, 3.214, 6.867], [10.485, 4.225, 8.668], [11.126, 6.103, 5.982], [4.86, 8.237, 9.827], [7.238, 11.205, 4.202], [3.543, 0.758, 8.137]]}}, "run_times": ["melt and quench on the learned potential PET-MAD-S 1.6 (with VASP's single points, to correct its pressure), 6 runs (99 to 102 atoms): 3,702 to 7,761 s each on 4 vCPUs (AMD EPYC, Intel Xeon).", "r²SCAN+rVV10 relaxation in VASP, 6 runs (99 to 102 atoms): 345 to 1,336 s each on 16 vCPUs (AMD EPYC, Intel Xeon).", "r²SCAN response to a field in VASP, 4 runs (99 to 102 atoms): 1,117 to 4,078 s each on 16 vCPUs (AMD EPYC, Intel Xeon).", "r²SCAN+rVV10 force constants in VASP, 4 runs (99 to 102 atoms): 553 to 764 s each on 16 vCPUs (AMD EPYC).", "r²SCAN+rVV10 elastic constants in VASP, 6 runs (99 to 102 atoms): 721 to 3,589 s each on 16 vCPUs (AMD EPYC, Intel Xeon).", "HSE06 levels in VASP, 4 runs (99 to 102 atoms): 122 to 266 s each on 16 vCPUs (AMD EPYC, Intel Xeon).", "r²SCAN optical spectrum in VASP, 4 runs (99 to 102 atoms): 492 to 779 s each on 16 vCPUs (AMD EPYC, Intel Xeon)."]}